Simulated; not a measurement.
{"formula": "MoCoP", "space_group": "P2_1/m", "property": "plasma frequency and Fermi velocity", "method": {"name": "r²SCAN", "program": "The DFT code and BoltzTraP2 26.3.1", "known_error": "In our tests on 28 metals, its plasma frequencies missed the measured ones by 13% in the median and were mostly too high, most of all in the magnets Fe and FeSn, at 1.7 and 2.6 times the measured."}, "notes": ["BoltzTraP2 interpolated the bands from 1885 irreducible k-points. The sums over the Fermi surface are at 300 K, without spin–orbit coupling. The plasma frequency is Drude's, unscreened. All electrons are taken to have one mean free path λ, which isn't calculated. Correlations that make electrons heavier are left out.", "These are the figures of the magnetic order that is given, and can change much with that order.", "The remaining notes are on the crystal's structure and ground state.", "r²SCAN puts the magnetic metals Cr, Fe and Co too low in energy beside many of their compounds, so one that has been made can seem unstable, most of all where that element is among its competing phases."], "caution": "The crystal's structure or ground state is in some doubt; see the notes after the results.", "values": {"plasma_frequency_eV": 1.64, "rms_fermi_velocity_1e5_m_per_s": 1.85, "resistivity_times_mean_free_path_1e-16_ohm_m2": 35.9, "lowest_plasma_frequency_eV": 1.09, "highest_plasma_frequency_eV": 2.12, "resistivity_times_mean_free_path_along_best_axis_1e-16_ohm_m2": 22.1, "resistivity_times_mean_free_path_along_worst_axis_1e-16_ohm_m2": 74.9, "spin_polarisation_of_current_percent": 30}, "structure": {"cell": {"a": 5.8, "b": 3.732, "c": 9.95, "beta": 90.21}, "sites": [["Mo", "2e", 0.0292, 0.25, 0.2151], ["Mo", "2e", 0.5348, 0.25, 0.1178], ["Mo", "2e", 0.6453, 0.25, 0.4155], ["Co", "2e", 0.0162, 0.25, 0.5862], ["Co", "2e", 0.1387, 0.25, 0.9578], ["Co", "2e", 0.6402, 0.25, 0.7095], ["P", "2e", 0.2398, 0.25, 0.4132], ["P", "2e", 0.2717, 0.25, 0.7489], ["P", "2e", 0.7635, 0.25, 0.9201]], "relaxed_in": "r²SCAN", "starting_structure": "a calculated one from the Alexandria database"}, "ground_state": {"method": "r²SCAN", "program": "dft", "energy_above_hull_meV_per_atom": 13, "magnetic_order": "ferromagnetic", "kind_of_order_is_decided_in_this_method": false}, "notes_on_the_results": {"notes": ["The plasma frequency is 2.12 eV along b, 1.55 at 12° from the normal to the bc plane and 1.09 at 12° from c, with a root mean square of 1.64.", "The resistivity times λ is 22.1 × 10⁻¹⁶ Ω m² along b, 39.9 at 14° from the normal to the bc plane and 74.9 at 14° from c, with a harmonic mean of 35.9.", "The mean plasma frequency is 1.32 eV for the majority spin and 0.97 eV for the minority spin, which add in squares. In these sums the two spins have 0.23 and 0.13 states per eV and atom, with root-mean-square velocities of 1.85 and 1.84 × 10⁵ m/s. With one relaxation time, the current's spin polarisation is 30%, in favour of the majority spin.", "The remaining notes are on the crystal's structure and ground state.", "The crystal lies 13 meV per atom above another structure of this formula, one from the Materials Project in space group Pnma.", "The magnetic order is undecided, since the lowest states are too close to rank with confidence. DFT often gives a metal weak moments that the real one lacks, so this one's may not be real."]}, "run_times": {"this_property": ["r²SCAN single point with band energies, 11 runs (18 atoms, 440 k-points, spin-polarised): from 75 s (bands at 267 k-points) to 5.8 min (bands at 320 k-points) on 16 vCPUs (Intel Xeon), summing to 24 min.", "BoltzTraP2, band interpolation and Boltzmann transport, 4 runs (18 atoms, 16 bands): from 5 s (104 irreducible k-points) to 24 s (1,885 irreducible k-points) on 4 vCPUs (AMD EPYC), summing to 45 s.", "Together these used 6.4 vCPU-hours."]}}